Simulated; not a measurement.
{"formula": "Co5Pt4", "space_group": "I4/mmm", "property": "magnetic ground state among collinear orders", "method": {"name": "r²SCAN", "program": "dft", "known_error": "On metals of V to Ni other than oxides and halides in our tests, it told rightly whether a magnet has a net moment or is an antiferromagnet in 82 of 96, made strong magnets' net moments 14% too large on average, and gave moments to 13 of 22 that have no magnetic order. Its competing phases and elements may have used one too. Put on one zero, their energies agreed within 0.13 meV per atom in nine of ten, but about one magnetic run in fifty ended in another state."}, "notes": ["The moments are spins alone, and a site's is that within a sphere whose radius is about 0.4 of its atom's shortest bond.", "A label such as Co1 counts that element's sites, in the structure's order.", "The values with spin–orbit coupling rest on a further run, with no atom moved and the spins started along c. All the others leave it out.", "Moments that are too large can reverse the polarisation's sign, as they do in iron.", "r²SCAN puts the magnetic metals Cr, Fe and Co too low in energy beside many of their compounds, so one that has been made can seem unstable, most of all where that element is among its competing phases.", "In our tests r²SCAN made most magnetic metals' net moments too large, a few by over half. A weak moment can be several times too large, and even a large one may not be real."], "caution": "Some of these results are doubtful; see the notes after them.", "structure": {"cell": {"a": 7.86, "c": 3.794}, "sites": [["Co", "2a", 0, 0, 0], ["Co", "8h", 0.3431, 0.3431, 0], ["Pt", "8i", 0.3201, 0, 0]], "relaxed_in": "r²SCAN", "starting_structure": "a calculated one from the Alexandria database"}, "values": {"magnetic_order": "ferromagnetic", "kind_of_order_is_decided_in_this_method": true, "net_moment_μB_per_formula_unit": 11.56, "magnetisation_T": 1.15, "site_moments_μB": {"Co1": 2.14, "Co2": 2.17, "Pt": 0.34}, "spin_polarisation_at_fermi_level_percent": -69, "with_spin_orbit": {"sizes_of_spin_moments_μB": {"Co": 2.15, "Pt": 0.34}, "net_spin_moment_μB_per_formula_unit": 11.51}, "without_it_on_the_same_k_points": {"sizes_of_spin_moments_μB": {"Co": 2.16, "Pt": 0.35}, "net_spin_moment_μB_per_formula_unit": 11.59}, "list_of_orders": [{"order": "parallel spins", "energy_meV_per_magnetic_atom": 0}, {"order": "spins opposed in none of the Co2–Co2 pairs at 2.47 Å, none of the Co1–Co2 pairs at 2.58 Å, all of the Co2–Co2 pairs at 2.81 Å and all of the Co1–Co2 pairs at 3.81 Å", "energy_meV_per_magnetic_atom": 110}, {"order": "spins opposed in none of the Co2–Co2 pairs at 2.47 Å, all of the Co1–Co2 pairs at 2.58 Å, none of the Co2–Co2 pairs at 2.81 Å and all of the Co1–Co2 pairs at 3.81 Å", "energy_meV_per_magnetic_atom": 193}, {"order": "spins opposed in all of the Co2–Co2 pairs at 2.47 Å, half of the Co1–Co2 pairs at 2.58 Å, all of the Co2–Co2 pairs at 2.81 Å and half of the Co1–Co2 pairs at 3.81 Å", "energy_meV_per_magnetic_atom": 267}]}, "ground_state": {"method": "r²SCAN", "program": "dft", "energy_above_hull_meV_per_atom": 22}, "notes_on_the_results": {"notes": ["By their coarse meshes of k-points, the list's energies can be several meV off.", "The polarisation is averaged over about 0.1 eV, and is negative since it favours the minority spin.", "This is the lowest state found from 13 collinear starts. The list's distances and energies, per Co, are from rougher runs with fewer k-points, on the structure relaxed from parallel spins. With the two compared states relaxed and with the full k-points, the best other state lies 96 meV per Co higher. The list leaves out further states, from +197 up."]}}